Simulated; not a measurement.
{"formula": "Ni2Mn3Sb(PO4)6", "space_group": "P1", "property": "Bader charges", "method": {"name": "r²SCAN+U (U = 2.4 eV on Ni and 1.7 eV on Mn), with Bader's analysis of the density", "program": "our DFT code", "known_error": "In our tests on over 100 crystals, our DFT code's and VASP's mean charges of an element differed by 0.01 e in the median, and by about 0.3 e at most, in perchlorates, where our DFT code's match a calculation with all the electrons."}, "notes": ["Sites are numbered by element in the order of the structure's list, and are given only where an element's atoms differ by 0.05 e or more.", "A Bader charge is not an oxidation state: in a salt it's usually smaller, and in an alloy it also counts how the atoms share the space.", "Our own script averages the atoms' charges, and gives any maximum of the density on a bond between two like atoms of a non-metal or metalloid to those atoms.", "The values leave out spin–orbit coupling.", "The remaining notes are on the crystal's structure and ground state.", "In our tests on oxides, the gap in r²SCAN with a U missed measured ones by 0.5 eV on average, and was about as often too wide as too narrow.", "r²SCAN+U can choose the wrong magnetic order, or give one to a crystal that really has none.", "With a U, an order of the d orbitals can distort a crystal far more than it really does."], "caution": "The crystal's structure or ground state is in some doubt; see the notes after the results.", "structure": {"cell": {"a": 8.34, "b": 8.443, "c": 8.522, "alpha": 60.37, "beta": 89.67, "gamma": 60.93}, "sites": [["Ni", "1a", 0, 0, 0], ["Ni", "1a", 0.4971, 0.0199, 0.4849], ["Mn", "1a", 0.3591, 0.7325, 0.6312], ["Mn", "1a", 0.6394, 0.3058, 0.3433], ["Mn", "1a", 0.8469, 0.7385, 0.1235], ["Sb", "1a", 0.1399, 0.3042, 0.8425], ["P", "1a", 0.0354, 0.2365, 0.2355], ["P", "1a", 0.2568, 0.5213, 0.441], ["P", "1a", 0.4469, 0.8169, 0.9333], ["P", "1a", 0.5499, 0.2183, 0.0387], ["P", "1a", 0.7443, 0.5294, 0.5218], ["P", "1a", 0.9534, 0.8161, 0.735], ["O", "1a", 0.0048, 0.5817, 0.8111], ["O", "1a", 0.048, 0.1972, 0.068], ["O", "1a", 0.1008, 0.7009, 0.2501], ["O", "1a", 0.1091, 0.8426, 0.6608], ["O", "1a", 0.1873, 0.396, 0.599], ["O", "1a", 0.2353, 0.075, 0.3788], ["O", "1a", 0.2385, 0.0015, 0.9167], ["O", "1a", 0.3282, 0.6223, 0.4996], ["O", "1a", 0.3842, 0.1916, 0.0014], ["O", "1a", 0.4171, 0.3329, 0.4301], ["O", "1a", 0.4241, 0.8599, 0.7323], ["O", "1a", 0.4752, 0.6072, 0.0879], ["O", "1a", 0.5171, 0.43, 0.8844], ["O", "1a", 0.5602, 0.1801, 0.2363], ["O", "1a", 0.5838, 0.7085, 0.5419], ["O", "1a", 0.5916, 0.8643, 0.9599], ["O", "1a", 0.6881, 0.4015, 0.4883], ["O", "1a", 0.7454, 0.0328, 0.055], ["O", "1a", 0.7554, 0.9696, 0.5891], ["O", "1a", 0.8191, 0.6413, 0.3738], ["O", "1a", 0.881, 0.1975, 0.301], ["O", "1a", 0.904, 0.3483, 0.7245], ["O", "1a", 0.9477, 0.8447, 0.9014], ["O", "1a", 0.9784, 0.4671, 0.1576]], "relaxed_in": "r²SCAN+U (U = 2.4 eV on Ni and 1.7 eV on Mn)", "starting_structure": "a calculated one from the Materials Project"}, "values": {"mean_charges_e": {"Ni": 1.46, "Mn": 1.98, "Sb": 3.25, "P": 3.9, "O": -1.48}, "charges_of_unlike_sites_e": {"O1": -1.48, "O2": -1.45, "O3": -1.51, "O4": -1.49, "O5": -1.47, "O6": -1.52, "O7": -1.44, "O8": -1.49, "O9": -1.47, "O10": -1.44, "O11": -1.44, "O12": -1.53, "O13": -1.53, "O14": -1.46, "O15": -1.46, "O16": -1.52, "O17": -1.49, "O18": -1.44, "O19": -1.52, "O20": -1.5, "O21": -1.46, "O22": -1.46, "O23": -1.47, "O24": -1.48}, "mean_basin_volumes_Å3": {"Ni": 10.5, "Mn": 7.7, "Sb": 8.7, "P": 2.8, "O": 15.0}}, "ground_state": {"method": "r²SCAN+U", "program": "our DFT code", "energy_above_hull_meV_per_atom": 55, "magnetic_order": "ferrimagnetic", "kind_of_order_is_decided_in_this_method": false}, "notes_on_the_results": {"notes": ["The remaining notes are on the crystal's structure and ground state.", "The crystal's relaxation began in space group R3 with 36 atoms in the primitive cell, and didn't keep that symmetry.", "The magnetic order is undecided, since the lowest states are too close to rank with confidence.", "The gap depends on the order: in r²SCAN+U and on the same k-points, another state, with opposed spins and no net moment, has a gap that is 0.23 eV wider."]}, "run_times": {"this_property": ["Our DFT code, r²SCAN+U single point with Bader charges (36 atoms, 144 k-points, spin-polarised): 5.1 min on 16 vCPUs (AMD EPYC)."]}}